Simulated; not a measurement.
{"material": "amorphous SiO₂/largely crystalline HfO₂ with an oxide layer of 50% V and 50% Zr", "family": "dipole layers between amorphous silica and largely crystalline hafnia", "design": {"dopant": "V", "codopant": "Zr", "share": 50}, "added_cations_1e14_per_cm2": {"V": 3.63, "Zr": 3.63}, "method": "Learned potentials made this structure. NEP89 quenched the two films, and PET-MAD relaxed them, and then, with every mass set to 25 u, melted the middle of the stack at 5000 K, held it at 3200 K for 4.5 ps, cooled it to 1400 K in 9 ps and then to 100 K, and relaxed it. r²SCAN at 500 eV (PAW, Γ point, dipole correction) then relaxed it for up to 12 steps, towards 0.12 eV/Å. Atoms tagged 0 stayed where the potentials put them, and those tagged 2 moved as one body. The undoped stacks' and crystalline oxides' values were calculated beforehand in the DFT code, with the same PAW files. A threshold shift is the vacuum step of a blank, which is the same stack with a layer of HfO₂, less this stack's.", "check_against_measurements": "This method missed its check: for six elements, differences between mean shifts were 0.32 V off, where 0.25 was allowed and predicting no change gives 0.44. That supports a large change's direction, and not its size. The other quantities are unchecked. No measured shift was compared for V. No measured shift was compared for Zr.", "limits": "There is no silicon channel, gate metal or fixed charge, and the layer was put at the interface by hand. The potentials have no explicit long-range electrostatics. PET-MAD's energies favour large dipoles more than r²SCAN's do, so it probably exaggerates differences between layers. The slab's free faces can set its gap. The melt's height is fixed by an assumed volume for each oxide, which the added thickness mostly repeats.", "note": "This is one small glass. Its step scatters from glass to glass by 0.6 to 1.2 V, depending on the layer, so only the mean of many is a prediction. A state's shares are as the DFT code divides it among the atoms, and another division would give other shares.", "zero_of_the_shifts": "The blank only adds HfO₂ to HfO₂, which should shift nothing, yet its vacuum step lies 0.26 ± 0.05 V from that of the stack with no layer, for an unknown cause. So the zero of these shifts is unsure by about that much, and those from the blank were mostly more negative than the measured ones. This layer's mean shift is negative from the blank and positive from the stack with no layer, so the calculation doesn't show which way it moves a threshold.", "threshold_shift_of_all_cells_V": {"mean": -0.211, "standard_error": 0.069, "cells": 127, "mean_from_the_stack_with_no_layer": 0.052}, "r2SCAN": {"vacuum_step_hafnia_less_silica_eV": -1.95, "slab_gap_eV": 2.572, "highest_filled_state_shares": {"O": 0.94, "Si": 0.0, "Hf": 0.04, "Zr": 0.01, "V": 0.0}, "lowest_empty_state_shares": {"O": 0.28, "Si": 0.0, "Hf": 0.01, "Zr": 0.02, "V": 0.69}, "threshold_shift_V": 0.599, "largest_force_left_eV_per_angstrom": 0.09, "dopants": {"V": {"effective_coordination_number": 3.71, "oxygen_bond_angstrom": 1.715, "share_of_its_oxygens_on_Si": 0.13, "share_of_its_oxygens_on_Hf": 0.53}, "Zr": {"effective_coordination_number": 5.49, "oxygen_bond_angstrom": 2.096, "share_of_its_oxygens_on_Si": 0.14, "share_of_its_oxygens_on_Hf": 0.62}}, "Si_O_Si_bridges": 45, "oxygens_on_one_Si": 6, "O_O_bonds": 0}, "structure_from_the_learned_potentials": {"cell_angstrom": [10.5, 10.5, 29.0], "elements": "O O O O Si O O Si O Si O Si O O O O O Si Si O O Si Si Si O Si O O O Si O O O Si Si O O O Si O Si O O Si O Si O O Si O O O O O Si O O O O O O Si O Si Si O O O Si O O Si O O Hf O O O O O Hf O Hf Hf O O O Hf Hf O Hf Hf O O Hf Hf O O O O O O O O O Hf O O Hf Hf O O O O O O O Hf O O O Hf Hf Hf O Hf Hf O O O Hf O O O Hf O O O Hf O Hf O Hf O O O O Zr O O V O O V O O O O O O V O O Zr O Zr O Zr O V", "tags": "11101010110011101010101001111111010100000111000000000001100111001111000111221212221211212222211111112212122121221211212111211122221221122111212211111111111111111111111111", "positions_angstrom": [[3.15, 5.522, 11.202], [7.826, 8.031, 9.67], [10.134, 0.963, 11.4], [5.884, 2.443, 5.284], [0.306, 9.999, 11.042], [0.564, 1.267, 5.198], [7.434, 1.325, 15.685], [8.22, 1.629, 8.084], [8.993, 5.872, 8.949], [4.195, 5.16, 10.034], [4.979, 0.571, 7.049], [3.121, 4.092, 7.466], [7.41, 8.252, 12.381], [0.839, 9.761, 9.492], [2.996, 8.709, 14.065], [8.508, 2.124, 5.044], [9.689, 8.856, 11.278], [9.2, 8.319, 5.661], [1.718, 8.555, 8.788], [8.0, 7.351, 5.055], [5.514, 1.026, 9.56], [5.835, 0.018, 8.302], [8.434, 7.857, 11.187], [1.862, 1.843, 8.561], [3.276, 1.653, 5.415], [4.547, 7.838, 8.78], [8.415, 1.747, 9.641], [3.236, 4.996, 8.757], [0.595, 5.219, 10.738], [1.74, 6.309, 10.967], [9.252, 3.697, 10.8], [1.466, 7.209, 9.638], [7.012, 6.582, 7.332], [9.512, 5.268, 10.4], [3.934, 6.487, 5.953], [3.293, 8.812, 9.146], [9.583, 1.3, 7.28], [5.411, 6.386, 5.259], [4.66, 1.943, 6.233], [0.157, 7.94, 5.012], [6.974, 6.236, 5.73], [1.571, 9.775, 12.026], [3.085, 1.867, 9.616], [9.764, 2.205, 10.394], [1.915, 0.639, 7.469], [9.534, 1.0, 5.677], [1.792, 3.168, 7.598], [2.84, 7.321, 5.094], [8.152, 7.243, 8.292], [7.395, 0.229, 7.896], [2.162, 9.77, 5.208], [4.149, 7.168, 7.395], [7.429, 4.682, 5.412], [3.195, 5.057, 6.178], [1.643, 8.293, 5.591], [4.548, 1.704, 11.911], [5.0, 6.591, 9.761], [9.048, 9.944, 5.41], [7.467, 2.858, 7.326], [8.81, 6.304, 11.451], [4.939, 3.718, 10.252], [7.414, 9.065, 13.771], [4.41, 3.12, 7.322], [1.981, 0.748, 5.824], [4.536, 2.086, 10.34], [0.535, 2.146, 9.421], [5.704, 8.943, 8.576], [5.392, 2.95, 14.863], [7.337, 3.072, 5.718], [9.196, 7.953, 7.264], [1.437, 8.235, 7.188], [1.72, 8.558, 13.115], [7.317, 3.071, 20.432], [0.387, 8.275, 20.383], [2.129, 0.546, 23.56], [0.376, 6.945, 23.985], [1.731, 1.908, 19.193], [2.132, 9.793, 21.976], [7.256, 8.452, 20.339], [5.63, 9.8, 21.973], [9.128, 0.548, 23.558], [5.629, 7.274, 22.174], [0.843, 0.692, 17.601], [5.629, 0.55, 23.557], [2.025, 1.765, 16.525], [3.938, 0.823, 15.106], [5.629, 2.023, 22.167], [2.172, 4.089, 19.653], [7.38, 8.387, 22.456], [7.38, 4.505, 23.93], [5.628, 5.8, 23.562], [0.38, 3.133, 22.458], [3.88, 4.504, 23.933], [7.897, 5.771, 19.932], [6.001, 6.036, 20.12], [3.651, 2.826, 16.211], [6.791, 0.65, 19.128], [5.063, 2.385, 17.451], [0.66, 4.192, 15.586], [4.472, 9.82, 17.598], [0.379, 4.503, 23.93], [9.13, 7.268, 22.164], [0.238, 3.64, 20.282], [7.382, 6.947, 23.984], [7.16, 9.109, 17.621], [7.38, 3.137, 22.456], [2.129, 7.266, 22.17], [5.494, 7.284, 18.648], [3.878, 8.385, 22.46], [8.852, 4.075, 19.642], [7.379, 9.755, 23.932], [0.378, 9.752, 23.927], [3.833, 8.655, 20.344], [2.129, 2.016, 22.169], [4.499, 0.718, 19.86], [1.459, 9.543, 16.338], [3.877, 6.946, 23.988], [5.648, 2.424, 19.387], [9.13, 2.019, 22.169], [5.572, 4.623, 18.787], [3.842, 3.136, 20.366], [4.085, 5.903, 17.72], [3.878, 3.136, 22.458], [10.206, 8.669, 15.748], [4.622, 4.815, 16.146], [2.246, 7.752, 19.439], [2.128, 5.796, 23.562], [5.628, 4.552, 21.975], [3.878, 1.696, 23.984], [3.88, 9.754, 23.934], [2.626, 0.539, 20.25], [7.378, 1.697, 23.982], [9.126, 9.796, 21.974], [9.418, 4.868, 17.78], [5.546, 9.469, 19.187], [9.13, 4.546, 21.972], [0.379, 1.694, 23.988], [0.972, 6.028, 18.975], [9.119, 8.994, 19.786], [1.836, 9.828, 18.923], [9.129, 5.799, 23.556], [9.549, 0.233, 19.032], [0.38, 8.382, 22.456], [2.131, 4.545, 21.977], [7.0, 6.088, 16.76], [2.862, 7.49, 17.57], [9.495, 7.829, 18.091], [5.328, 1.31, 13.695], [8.297, 4.069, 15.464], [6.069, 9.909, 13.916], [10.295, 6.32, 17.753], [9.874, 2.15, 14.491], [0.343, 8.566, 13.974], [8.406, 1.276, 14.258], [7.517, 2.945, 18.019], [7.854, 8.17, 15.123], [9.596, 10.395, 16.52], [7.378, 1.88, 13.112], [9.899, 2.272, 17.314], [3.39, 5.934, 19.755], [9.842, 3.349, 15.867], [1.636, 7.171, 12.302], [8.7, 10.108, 13.81], [8.13, 0.929, 17.633], [0.337, 6.741, 16.226], [6.514, 3.944, 16.441], [5.179, 7.881, 15.926], [3.484, 9.461, 15.907], [2.817, 4.192, 17.768], [6.71, 7.742, 16.545]]}, "structure_after_r2SCAN": {"cell_angstrom": [10.5, 10.5, 29.0], "elements": "O O O O Si O O Si O Si O Si O O O O O Si Si O O Si Si Si O Si O O O Si O O O Si Si O O O Si O Si O O Si O Si O O Si O O O O O Si O O O O O O Si O Si Si O O O Si O O Si O O Hf O O O O O Hf O Hf Hf O O O Hf Hf O Hf Hf O O Hf Hf O O O O O O O O O Hf O O Hf Hf O O O O O O O Hf O O O Hf Hf Hf O Hf Hf O O O Hf O O O Hf O O O Hf O Hf O Hf O O O O Zr O O V O O V O O O O O O V O O Zr O Zr O Zr O V", "tags": "11101010110011101010101001111111010100000111000000000001100111001111000111221212221211212222211111112212122121221211212111211122221221122111212211111111111111111111111111", "positions_angstrom": [[3.1, 5.546, 11.212], [7.749, 8.021, 9.649], [10.088, 0.978, 11.388], [5.884, 2.443, 5.284], [0.204, 10.007, 10.972], [0.564, 1.267, 5.198], [6.834, 1.575, 15.417], [8.22, 1.629, 8.084], [8.991, 5.895, 8.972], [4.149, 5.19, 10.038], [4.979, 0.571, 7.049], [3.121, 4.092, 7.466], [7.244, 8.305, 12.33], [0.733, 9.757, 9.427], [2.698, 8.84, 14.112], [8.508, 2.124, 5.044], [9.564, 8.896, 11.24], [9.2, 8.319, 5.661], [1.673, 8.564, 8.784], [8.0, 7.351, 5.055], [5.529, 1.056, 9.555], [5.835, 0.018, 8.302], [8.32, 7.883, 11.179], [1.862, 1.843, 8.561], [3.276, 1.653, 5.415], [4.503, 7.861, 8.78], [8.412, 1.778, 9.634], [3.199, 5.003, 8.76], [0.535, 5.257, 10.796], [1.688, 6.337, 11.012], [9.225, 3.718, 10.819], [1.435, 7.244, 9.687], [7.012, 6.582, 7.332], [9.46, 5.3, 10.439], [3.934, 6.487, 5.953], [3.246, 8.836, 9.13], [9.583, 1.3, 7.28], [5.411, 6.386, 5.259], [4.66, 1.943, 6.233], [0.157, 7.94, 5.012], [6.974, 6.236, 5.73], [1.491, 9.742, 11.914], [3.093, 1.875, 9.584], [9.754, 2.236, 10.392], [1.915, 0.639, 7.469], [9.534, 1.0, 5.677], [1.792, 3.168, 7.598], [2.84, 7.321, 5.094], [8.152, 7.243, 8.292], [7.395, 0.229, 7.896], [2.162, 9.77, 5.208], [4.149, 7.168, 7.395], [7.429, 4.682, 5.412], [3.195, 5.057, 6.178], [1.643, 8.293, 5.591], [4.432, 1.789, 11.864], [4.941, 6.625, 9.779], [9.048, 9.944, 5.41], [7.467, 2.858, 7.326], [8.723, 6.338, 11.474], [4.924, 3.76, 10.229], [7.095, 9.223, 13.643], [4.41, 3.12, 7.322], [1.981, 0.748, 5.824], [4.535, 2.128, 10.291], [0.545, 2.167, 9.443], [5.664, 8.958, 8.588], [4.943, 3.345, 14.639], [7.337, 3.072, 5.718], [9.196, 7.953, 7.264], [1.437, 8.235, 7.188], [1.5, 8.603, 13.083], [6.721, 3.665, 20.135], [-0.215, 8.799, 20.051], [1.531, 1.109, 23.258], [-0.222, 7.507, 23.682], [1.138, 2.48, 18.867], [1.534, 10.355, 21.674], [6.656, 8.961, 20.083], [5.032, 10.363, 21.67], [8.53, 1.11, 23.256], [5.031, 7.836, 21.871], [0.298, 1.202, 17.28], [5.031, 1.112, 23.255], [1.497, 2.257, 16.201], [3.505, 1.153, 14.934], [5.031, 2.586, 21.865], [1.587, 4.638, 19.322], [6.782, 8.949, 22.154], [6.782, 5.067, 23.627], [5.031, 6.362, 23.259], [-0.218, 3.695, 22.156], [3.282, 5.066, 23.631], [7.319, 6.328, 19.608], [5.414, 6.561, 19.837], [3.136, 3.295, 15.883], [6.238, 1.215, 18.922], [4.483, 2.901, 17.199], [0.102, 4.666, 15.295], [4.081, 10.306, 17.379], [-0.219, 5.065, 23.627], [8.532, 7.831, 21.861], [-0.348, 4.195, 19.984], [6.784, 7.509, 23.681], [6.811, 9.606, 17.562], [6.782, 3.699, 22.153], [1.531, 7.828, 21.868], [5.027, 7.811, 18.32], [3.28, 8.947, 22.158], [8.273, 4.626, 19.338], [6.781, 10.317, 23.629], [-0.22, 10.315, 23.625], [3.3, 9.133, 20.061], [1.531, 2.578, 21.866], [3.9, 1.26, 19.596], [0.894, 10.04, 16.093], [3.279, 7.508, 23.686], [5.069, 2.96, 19.113], [8.532, 2.581, 21.867], [4.996, 5.154, 18.488], [3.24, 3.671, 20.066], [3.545, 6.397, 17.392], [3.28, 3.698, 22.156], [9.661, 9.136, 15.434], [4.088, 5.288, 15.824], [1.685, 8.297, 19.163], [1.531, 6.358, 23.26], [5.03, 5.114, 21.672], [3.28, 2.258, 23.682], [3.282, 10.316, 23.631], [2.024, 1.163, 19.966], [6.78, 2.26, 23.68], [8.529, 10.359, 21.671], [8.908, 5.35, 17.469], [5.022, 10.025, 19.037], [8.532, 5.108, 21.67], [-0.219, 2.256, 23.685], [0.479, 6.547, 18.677], [8.494, 9.418, 19.358], [1.336, 10.383, 18.652], [8.531, 6.361, 23.254], [9.01, 0.679, 18.717], [-0.218, 8.944, 22.153], [1.533, 5.107, 21.675], [6.492, 6.495, 16.604], [2.368, 8.057, 17.292], [9.055, 8.322, 17.674], [5.052, 1.523, 13.706], [7.75, 4.486, 15.164], [5.772, 10.096, 13.691], [9.828, 6.78, 17.399], [9.422, 2.512, 14.318], [0.065, 8.721, 13.812], [8.081, 1.446, 14.171], [6.958, 3.434, 17.726], [7.442, 8.478, 15.096], [9.063, 10.948, 16.165], [7.168, 1.982, 12.933], [9.336, 2.767, 17.065], [2.88, 6.478, 19.44], [9.297, 3.812, 15.591], [1.546, 7.155, 12.38], [8.432, 10.233, 13.726], [7.575, 1.41, 17.386], [-0.096, 7.168, 15.905], [5.966, 4.425, 16.153], [4.746, 8.287, 15.797], [2.938, 9.831, 15.828], [2.265, 4.73, 17.445], [6.196, 8.155, 16.549]]}, "run_times": ["melt and quench of 2 cells with the learned potential PET-MAD, 64 runs (170 atoms): 2,926 to 6,431 s each on 4 vCPUs (AMD EPYC, Intel Xeon).", "r²SCAN relaxation, 128 runs (170 atoms): 110 to 1,240 s each on 16 vCPUs (AMD EPYC, Intel Xeon).", "HSE06 single point, 3 runs (170 atoms): 637 to 2,384 s each on 16 vCPUs (AMD EPYC, Intel Xeon)."]}